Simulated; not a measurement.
{"formula": "C11H10Cl2N2O9", "space_group": "P2_12_12", "property": "relaxed structure and formation energy", "method": {"name": "r²SCAN+rVV10", "program": "dft", "known_error": "On molecular and organic crystals with hydrogen in our tests, none with a Hubbard U, it put 14 formation energies 0.1 eV per atom below their measured enthalpies, and made volumes 5% too small, on average. Its competing phases and elements may have used any of our builds. Put on one zero, their energies agreed within 0.13 meV per atom in nine of ten, but about one magnetic run in fifty ended in another state."}, "notes": ["The hull is built from a list of measured and predicted phases of these elements, in the same method. Most of those were relaxed by a learned potential and then loosely by DFT, which in a few left the potential's cell as it was.", "The formation energy leaves out zero-point energy, which matters with so much hydrogen, and in our tests those of compounds rich in N–H bonds lay 0.06 to 0.19 eV per atom below their measured enthalpies.", "The cohesive energy is relative to free atoms, and not to free molecules.", "An organic compound can lie far above the hull and still keep, since its bonds change only over high barriers.", "The groups are judged by their atoms' distances, and leave out bonds to metals.", "A label such as C1 counts that element's sites, in the structure's order.", "The formation energy is relative to graphite, H₂ molecules, O₂ molecules, N₂ molecules and Cl₂ molecules.", "Our list of phases has no other structure of this formula, so none was compared.", "In a crystal of molecules, the gap in r²SCAN+rVV10 was typically 35 to 45% narrower than by G₀W₀ in our tests."], "values": {"formation_energy_eV_per_atom": -0.153, "energy_above_hull_meV_per_atom": 678, "cohesive_energy_eV_per_atom": 4.45, "band_gap_eV": 3.25, "gap_is_direct": true, "least_direct_gap_eV": 3.25, "density_g_per_cm3": 1.87, "volume_Å3_per_atom": 10.04, "magnetic_order": "none", "covalent_groups_of_non_metals_per_formula_unit": {"C11H10N2O": 1, "ClO4": 2}, "dimensions_of_bonding": 0, "is_polar": false, "nearest_neighbours_Å": {"H–N": 1.02, "C–H": 1.08, "C–O": 1.22, "C–C": 1.38, "O–Cl": 1.45}, "neighbours": {"C1": "1 O at 1.22 Å and 2 C at 1.48 Å", "C2": "3 C (1 at 1.38, 1 at 1.39 and 1 at 1.48 Å)", "C3 and C5": "1 H at 1.08 Å, 1 N at 1.33 to 1.34 Å and 1 C at 1.38 Å (N–C–C 119°)", "C4 and C6": "1 H at 1.08 Å and 2 C at 1.38 to 1.39 Å (C–C–C 119 to 120°)", "H1, H2, H3 and H4": "1 C at 1.08 Å", "H5": "1 N at 1.02 Å, facing 1 O at 2.10 Å (N–H···O 132°)", "O1": "1 C at 1.22 Å", "O2, O3, O4 and O5": "1 Cl at 1.45 to 1.46 Å", "N": "1 H at 1.02 Å and 2 C at 1.33 and 1.34 Å (C–N–C 123°)", "Cl": "4 O (3 at 1.45 and 1 at 1.46 Å)"}, "lowest_mixture_of_other_formulas": [{"formula": "CO2", "space_group": "Pa-3", "share_of_atoms": 0.353, "formation_energy_eV_per_atom": -1.384, "structure_is_from": "the Materials Project"}, {"formula": "NH4Cl", "space_group": "P-43m", "share_of_atoms": 0.353, "formation_energy_eV_per_atom": -0.706, "structure_is_from": "the Materials Project"}, {"formula": "C", "share_of_atoms": 0.206}, {"formula": "H2O", "space_group": "R-3", "share_of_atoms": 0.088, "formation_energy_eV_per_atom": -1.067, "structure_is_from": "the Materials Project"}], "energy_above_that_mixture_meV_per_atom": 678}, "structure": {"cell": {"a": 8.43, "b": 14.665, "c": 5.521}, "sites": [["C", "2a", 0, 0, 0.2364], ["C", "4c", 0.128, 0.9528, 0.1011], ["C", "4c", 0.1131, 0.3691, 0.1036], ["C", "4c", 0.1763, 0.4447, 0.2148], ["C", "4c", 0.1942, 0.8757, 0.2045], ["C", "4c", 0.1927, 0.9873, 0.8882], ["H", "4c", 0.0101, 0.3325, 0.1688], ["H", "4c", 0.1241, 0.4706, 0.38], ["H", "4c", 0.1487, 0.8445, 0.3682], ["H", "4c", 0.1449, 0.0483, 0.8061], ["H", "4c", 0.1329, 0.2803, 0.8204], ["O", "2a", 0, 0, 0.4566], ["O", "4c", 0.099, 0.7491, 0.7051], ["O", "4c", 0.1076, 0.588, 0.6667], ["O", "4c", 0.1642, 0.169, 0.2043], ["O", "4c", 0.2471, 0.6809, 0.3889], ["N", "4c", 0.1809, 0.3367, 0.9006], ["Cl", "4c", 0.1978, 0.6713, 0.64]], "relaxed_in": "r²SCAN+rVV10", "before_relaxation": {"source": "a measured one from the Crystallography Open Database", "space_group": "P2_12_12", "cell": {"a": 8.531, "b": 15.177, "c": 5.611}, "sites": [["C", "2a", 0, 0, 0.239], ["C", "4c", 0.1255, 0.9524, 0.1063], ["C", "4c", 0.1257, 0.3658, 0.0949], ["C", "4c", 0.1807, 0.4408, 0.2012], ["C", "4c", 0.1842, 0.876, 0.2048], ["C", "4c", 0.1938, 0.9848, 0.8985], ["H", "4c", 0.0408, 0.3358, 0.1598], ["H", "4c", 0.134, 0.4619, 0.3396], ["H", "4c", 0.1391, 0.8526, 0.3419], ["H", "4c", 0.1551, 0.0357, 0.8274], ["H", "4c", 0.1591, 0.2887, 0.8323], ["O", "2a", 0, 0, 0.4548], ["O", "4c", 0.0936, 0.7437, 0.6946], ["O", "4c", 0.106, 0.59, 0.646], ["O", "4c", 0.1779, 0.1665, 0.2091], ["O", "4c", 0.2448, 0.6809, 0.393], ["N", "4c", 0.1948, 0.336, 0.8968], ["Cl", "4c", 0.192, 0.6702, 0.6324]]}}, "measured": ["Measured at an unlisted temperature: a = 8.531 Å, b = 15.177 Å and c = 5.611 Å (Zhang et al., Acta Crystallographica E, 2012; COD 2234946). The relaxed volume is 6.0% smaller. In the measured cell, the relaxed fractional coordinates put every atom but H within 0.13 Å of its measured place, and every H within 0.28 Å. A measured place of H is often rough, above all where it was found with X-rays, which hardly see H and put it too near the atom that it is bonded to."], "notes_on_the_results": {"notes": ["DFT reaches this structure both by itself and after a learned potential has taken the relaxation's first steps. No distortion of lower symmetry was looked for, except any that an order of spins or orbitals brings, so the crystal may be unstable against one.", "Its volume ends 6% smaller than in the measured structure from which it began. The calculation leaves out thermal and zero-point expansion.", "The strongest bonds, judged by their lengths, form separate C₁₁H₁₀ON₂ and ClO₄ groups, and the shortest contact between those is H–O at 2.10 Å. Between atoms other than H it is C–O at 2.84 Å.", "No moments survive from a start with parallel spins.", "The band gap is direct, at the zone-boundary point k = (0, 0, 0.5). Here k is in the reciprocal axes of the conventional cell."]}, "run_times": {"relaxation_and_ground_state": ["The learned potential PET-MAD, first guess at the structure, which DFT may not use (68 atoms): 30 s on 4 vCPUs (AMD EPYC).", "r²SCAN+rVV10 single point, 2 runs (68 atoms, 12 k-points, spin-polarised): 27 to 30 s each on 16 vCPUs (Intel Xeon).", "r²SCAN+rVV10 relaxation, 4 runs (68 atoms): from 29 s (12 k-points, 5 steps) to 72 s (12 k-points, 12 steps) on 16 vCPUs (Intel Xeon), summing to 3.3 min.", "r²SCAN+rVV10 single point with band energies, 2 runs (68 atoms, 12 k-points): 42 s (bands at 13 k-points) and 50 s (bands at 36 k-points) on 16 vCPUs (Intel Xeon).", "Together these used 94 vCPU-minutes."]}}